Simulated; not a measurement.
{"formula": "Cs4NaAg3F12", "space_group": "I4/mmm", "property": "magnetic ground state among collinear orders", "method": {"name": "r²SCAN", "program": "dft", "known_error": "On insulators without a U in our tests, it told rightly whether a magnet has a net moment or is an antiferromagnet in 124 of 135, missed measured ordered moments by 0.4 μB on average, and gave an order to 9 of 22 that really have none. Its competing phases and elements may have used any of our builds. Put on one zero, their energies agreed within 0.13 meV per atom in nine of ten, but about one magnetic run in fifty ended in another state."}, "notes": ["The moments are spins alone, and a site's is that within a sphere whose radius is about 0.4 of its atom's shortest bond.", "A label such as Ag2 counts that element's sites, in the structure's order."], "caution": "Some of these results are doubtful; see the notes after them.", "structure": {"cell": {"a": 8.987, "c": 8.669}, "sites": [["Cs", "8f", 0.25, 0.25, 0.25], ["Na", "2a", 0, 0, 0], ["Ag", "2b", 0, 0, 0.5], ["Ag", "4c", 0, 0.5, 0], ["F", "4d", 0, 0.5, 0.25], ["F", "4e", 0, 0, 0.2587], ["F", "8i", 0.2689, 0, 0], ["F", "8j", 0.2637, 0.5, 0]], "relaxed_in": "r²SCAN", "starting_structure": "a calculated one from the Alexandria database"}, "values": {"magnetic_order": "antiferromagnetic", "kind_of_order_is_decided_in_this_method": true, "net_moment_μB_per_formula_unit": 0.0, "site_moments_μB": {"Ag2": [0.51, -0.51], "Ag1": [0.84, -0.84], "F4": [0.15, -0.15], "F3": [0.11, -0.11], "F2": [0.14, -0.14]}, "list_of_orders": [{"order": "the ground state's order (spins opposed in 1/3 of the Ag–Ag pairs at 4.43 Å)", "energy_meV_per_magnetic_atom": -22}, {"order": "spins opposed in 2/3 of the Ag–Ag pairs at 4.43 Å", "energy_meV_per_magnetic_atom": -18.3}, {"order": "spins opposed in all of the Ag–Ag pairs at 4.43 Å (0.4 μB on Ag)", "energy_meV_per_magnetic_atom": -5.0}, {"order": "parallel spins", "energy_meV_per_magnetic_atom": 0}]}, "ground_state": {"method": "r²SCAN", "program": "dft", "energy_above_hull_meV_per_atom": 0}, "notes_on_the_results": {"notes": ["By their coarse meshes of k-points, the list's energies can be several meV off.", "The crystal's relaxation began in space group Im-3m with 20 atoms in the primitive cell, and didn't keep that symmetry.", "Spins are opposed in all of the Ag2–Ag2 pairs at 4.33 Å and in none of the Ag1–Ag2 pairs at 4.49 Å. The spins form alternating (001) layers, 4.3 Å apart. In the usual cubic axes of the undistorted crystal, they are (100) layers. The pairs that F bridges at over 140° are Ag–F–Ag at 4.33 Å (180°), all opposed; and Ag–F–Ag at 4.49 Å (180°), all parallel.", "This is the lowest state found from six collinear starts. The list's distances and energies, per Ag, are from rougher runs with fewer k-points, on the structure relaxed from parallel spins. With the two compared states relaxed and with the full k-points, this state lies 64 meV per Ag below parallel spins. The list leaves out the state without moments, which lies at +34.", "This order ends lower than in the list, after a relaxation that strains the crystal by up to 2.1% and shifts atoms by up to 0.12 Å.", "Without a U, the gap in r²SCAN of a compound with moments on an open d shell can be several times too narrow."]}}